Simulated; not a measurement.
{"material": "amorphous SiO₂/largely crystalline HfO₂ with an oxide layer of 75% Yb and 25% Sr", "family": "dipole layers between amorphous silica and largely crystalline hafnia", "design": {"dopant": "Yb", "codopant": "Sr", "share": 25}, "added_cations_1e14_per_cm2": {"Sr": 1.81, "Yb": 5.44}, "method": "Learned potentials made this structure. NEP89 quenched the two films, and PET-MAD relaxed them, and then, with every mass set to 25 u, melted the middle of the stack at 5000 K, held it at 3200 K for 4.5 ps, cooled it to 1400 K in 9 ps and then to 100 K, and relaxed it. r²SCAN in VASP at 420 eV (PAW, Γ point, dipole correction) then relaxed it for up to 12 steps, towards 0.12 eV/Å. Atoms tagged 0 stayed where the potentials put them, and those tagged 2 moved as one body. A threshold shift is the vacuum step of a blank, which is the same stack with a layer of HfO₂, less this stack's. The learned potential is poor for open 4f shells, so it melted Lu in place of Yb, and only the DFT relaxation tells the two apart. There Yb is trivalent, with its 4f electrons held in the core, so their levels are left out of the gap. Our DFT code has no PAW file of Eu, Gd or Yb with 4f in the core, so VASP calculated these cells. The undoped ones are our DFT code's.", "check_against_measurements": "This method missed its check: for six elements, differences between mean shifts were 0.32 V off, where 0.25 was allowed and predicting no change gives 0.44. That supports a large change's direction, and not its size. The other quantities are unchecked. Measured with Sr alone, in other stacks: the most negative of five caps of unknown dose (Kirsch et al., Applied Physics Letters, 2008), whose shifts were 0.25 to 0.6 V in size (Sivasubramani et al., VLSI Symposium 2007). No measured shift was compared for Yb.", "limits": "There is no silicon channel, gate metal or fixed charge, and the layer was put at the interface by hand. The potentials have no explicit long-range electrostatics. PET-MAD's energies favour large dipoles more than r²SCAN's do, so it probably exaggerates differences between layers. The slab's free faces can set its gap. The melt's height is fixed by an assumed volume for each oxide, which the added thickness mostly repeats.", "note": "This is one small glass. Its step scatters from glass to glass by 0.6 to 1.2 V, depending on the layer, so only the mean of many is a prediction. A state's shares are of its weight inside VASP's PAW spheres, and another division would give other shares.", "zero_of_the_shifts": "The blank only adds HfO₂ to HfO₂, which should shift nothing, yet its vacuum step lies 0.26 ± 0.05 V from that of the stack with no layer, for an unknown cause. So the zero of these shifts is unsure by about that much, and those from the blank were mostly more negative than the measured ones.", "threshold_shift_of_all_cells_V": {"mean": -0.468, "standard_error": 0.078, "cells": 127, "mean_from_the_stack_with_no_layer": -0.205}, "r2SCAN": {"vacuum_step_hafnia_less_silica_eV": -1.947, "slab_gap_eV": 3.46, "highest_filled_state_shares": {"Si": 0.01, "O": 0.97, "Hf": 0.0, "Yb": 0.01, "Sr": 0.01}, "lowest_empty_state_shares": {"Si": 0.0, "O": 0.17, "Hf": 0.81, "Yb": 0.02, "Sr": 0.0}, "threshold_shift_V": -0.075, "largest_force_left_eV_per_angstrom": 0.282, "dopants": {"Sr": {"effective_coordination_number": 4.31, "oxygen_bond_angstrom": 2.508, "share_of_its_oxygens_on_Si": 0.5, "share_of_its_oxygens_on_Hf": 0.5}, "Yb": {"effective_coordination_number": 4.6, "oxygen_bond_angstrom": 2.17, "share_of_its_oxygens_on_Si": 0.41, "share_of_its_oxygens_on_Hf": 0.59}}, "Si_O_Si_bridges": 41, "oxygens_on_one_Si": 14, "O_O_bonds": 0}, "structure_from_the_learned_potentials": {"cell_angstrom": [10.5, 10.5, 29.0], "elements": "Si O Si O Si O Si Si O O O Si O Si O O O Si O O O O Si O Si O O O O Si O O O O O O Si Si Si Si Si O O O O O Si O O O O O O O O O Si O O O Si Si O O O Si O Si O O Si Si O O Hf Hf O O Hf O Hf O O O O Hf Hf O Hf O Hf O O Hf O O O O O Hf O Hf O O O O Hf O O O O Hf O O Hf O O Hf Hf O O Hf O Hf Hf O Hf O O O Hf O O O Hf O O O O O O Hf Hf O Yb Sr O O Yb O O Yb O Sr O Yb Yb O O O Yb O O", "tags": "0101000011111101111111011001100100101110100001111000001000010100110100101212211221211221122211122111212111112212111122111222121212212212221212221111111111111111111", "positions_angstrom": [[3.743, 9.258, 7.224], [2.941, 2.186, 13.874], [0.996, 9.025, 6.383], [2.748, 6.925, 15.776], [5.669, 6.847, 7.391], [3.729, 0.395, 7.438], [1.188, 6.043, 6.064], [9.689, 3.949, 5.832], [6.28, 10.228, 10.663], [0.858, 7.738, 13.166], [8.971, 2.972, 12.66], [10.198, 0.749, 9.592], [1.479, 8.178, 10.654], [1.698, 4.348, 10.782], [6.398, 7.084, 8.816], [4.752, 7.126, 11.096], [2.234, 9.643, 14.936], [5.8, 6.382, 10.206], [0.414, 4.582, 9.798], [10.016, 2.112, 10.442], [5.534, 4.813, 9.863], [1.733, 5.721, 11.674], [3.985, 4.706, 6.185], [7.079, 4.957, 20.01], [3.511, 5.771, 16.661], [5.349, 4.508, 5.259], [6.988, 3.467, 7.093], [7.454, 1.932, 10.918], [4.058, 9.966, 12.427], [10.188, 5.199, 8.498], [9.614, 4.097, 7.46], [1.5, 3.132, 11.825], [8.946, 6.193, 8.782], [3.477, 3.138, 6.423], [8.482, 4.369, 10.564], [4.702, 2.614, 8.505], [7.466, 0.681, 15.024], [7.432, 0.57, 9.968], [4.484, 3.565, 9.839], [4.295, 1.884, 7.121], [8.75, 2.882, 11.102], [2.595, 9.152, 6.075], [4.532, 5.652, 7.435], [8.241, 4.316, 5.127], [0.747, 9.041, 7.994], [2.959, 4.175, 9.809], [0.821, 7.043, 11.689], [8.913, 10.327, 10.036], [0.444, 3.163, 14.275], [8.18, 1.117, 6.089], [0.695, 7.567, 5.716], [9.844, 1.242, 8.098], [0.072, 10.287, 5.895], [0.232, 5.026, 5.246], [1.183, 0.047, 9.872], [2.716, 5.594, 5.66], [6.854, 4.629, 5.941], [5.634, 1.477, 6.308], [7.288, 1.22, 8.499], [6.769, 9.674, 18.5], [9.772, 1.103, 6.447], [9.317, 3.013, 14.204], [5.046, 8.304, 6.888], [3.22, 8.6, 8.618], [7.257, 6.572, 11.042], [8.619, 5.982, 10.419], [6.85, 6.189, 6.451], [1.732, 9.055, 9.284], [0.929, 5.877, 7.675], [10.278, 2.436, 5.648], [1.49, 2.328, 13.252], [7.044, 1.832, 7.003], [6.51, 1.162, 16.219], [3.136, 3.154, 21.86], [0.194, 1.434, 18.365], [1.887, 6.646, 23.447], [5.99, 4.901, 23.871], [4.122, 6.437, 18.074], [2.985, 6.88, 19.788], [0.741, 4.897, 23.873], [1.888, 3.149, 23.447], [3.82, 0.005, 17.702], [8.385, 3.148, 21.861], [4.041, 1.324, 20.144], [7.048, 1.597, 19.632], [9.799, 8.397, 22.343], [7.137, 3.149, 23.447], [5.249, 8.545, 15.847], [0.617, 4.698, 18.31], [0.743, 8.397, 23.867], [4.55, 8.401, 22.342], [5.664, 10.15, 22.057], [4.878, 5.002, 16.291], [5.68, 4.981, 18.404], [1.55, 8.209, 20.295], [0.742, 1.399, 23.87], [8.384, 6.652, 21.86], [4.646, 3.161, 18.299], [0.302, 8.614, 16.529], [3.396, 8.894, 16.356], [3.184, 4.902, 23.819], [8.505, 6.478, 19.73], [0.413, 6.645, 22.057], [9.672, 3.22, 18.16], [9.467, 10.234, 18.184], [9.522, 1.488, 20.191], [3.131, 9.963, 19.66], [7.321, 6.578, 17.998], [0.415, 3.149, 22.056], [3.134, 10.148, 21.859], [9.174, 8.447, 20.1], [9.8, 4.897, 22.344], [9.645, 4.818, 20.169], [4.446, 4.97, 20.195], [8.202, 3.262, 19.646], [10.34, 5.225, 16.441], [8.434, 1.402, 23.818], [1.886, 10.147, 23.444], [8.367, 5.225, 16.424], [0.863, 1.259, 16.533], [8.278, 9.797, 15.393], [9.8, 1.4, 22.343], [5.992, 1.399, 23.872], [7.136, 6.65, 23.446], [3.276, 3.292, 19.781], [3.184, 8.399, 23.817], [8.165, 10.337, 19.732], [3.184, 1.401, 23.812], [4.331, 8.4, 20.238], [8.431, 4.9, 23.815], [4.55, 4.9, 22.344], [8.375, 4.137, 14.825], [8.435, 8.4, 23.819], [8.384, 10.151, 21.861], [0.388, 8.645, 18.629], [5.664, 3.15, 22.058], [3.135, 6.65, 21.86], [5.993, 8.402, 23.87], [1.685, 2.777, 18.718], [0.411, 10.148, 22.057], [1.961, 5.108, 19.745], [4.552, 1.399, 22.341], [7.138, 10.149, 23.448], [5.663, 6.651, 22.056], [7.158, 8.451, 16.671], [3.022, 2.495, 16.194], [6.709, 0.583, 13.624], [7.284, 3.921, 17.724], [0.374, 6.98, 15.306], [9.793, 6.705, 11.283], [1.284, 0.02, 19.263], [5.314, 1.091, 12.13], [0.802, 0.801, 13.186], [6.0, 8.494, 12.491], [2.316, 4.73, 17.049], [5.651, 1.114, 18.095], [0.018, 10.429, 15.265], [2.472, 8.354, 18.144], [10.227, 6.652, 18.561], [8.527, 6.987, 15.562], [2.135, 9.66, 12.831], [8.897, 1.592, 14.904], [4.618, 2.707, 11.154]]}, "structure_after_r2SCAN": {"cell_angstrom": [10.5, 10.5, 29.0], "elements": "Si O Si O Si O Si Si O O O Si O Si O O O Si O O O O Si O Si O O O O Si O O O O O O Si Si Si Si Si O O O O O Si O O O O O O O O O Si O O O Si Si O O O Si O Si O O Si Si O O Hf Hf O O Hf O Hf O O O O Hf Hf O Hf O Hf O O Hf O O O O O Hf O Hf O O O O Hf O O O O Hf O O Hf O O Hf Hf O O Hf O Hf Hf O Hf O O O Hf O O O Hf O O O O O O Hf Hf O Yb Sr O O Yb O O Yb O Sr O Yb Yb O O O Yb O O", "tags": "0101000011111101111111011001100100101110100001111000001000010100110100101212211221211221122211122111212111112212111122111222121212212212221212221111111111111111111", "positions_angstrom": [[3.743, 9.258, 7.224], [3.369, 2.34, 13.757], [0.996, 9.025, 6.383], [3.344, 7.21, 15.732], [5.669, 6.847, 7.391], [3.729, 0.395, 7.438], [1.188, 6.043, 6.064], [9.689, 3.949, 5.832], [6.328, 10.351, 10.755], [1.079, 7.79, 13.128], [9.222, 3.057, 12.656], [10.242, 0.784, 9.589], [1.542, 8.216, 10.636], [1.795, 4.388, 10.708], [6.398, 7.084, 8.816], [4.816, 7.165, 11.139], [2.502, 9.673, 14.88], [5.84, 6.405, 10.225], [0.466, 4.594, 9.781], [10.124, 2.161, 10.422], [5.6, 4.834, 9.871], [1.798, 5.743, 11.63], [3.985, 4.706, 6.185], [7.717, 5.282, 19.957], [4.154, 6.083, 16.606], [5.349, 4.508, 5.259], [6.988, 3.467, 7.093], [7.566, 2.026, 10.929], [4.316, 10.036, 12.589], [10.188, 5.199, 8.498], [9.614, 4.097, 7.46], [1.74, 3.141, 11.728], [8.946, 6.193, 8.782], [3.477, 3.138, 6.423], [8.568, 4.432, 10.614], [4.702, 2.614, 8.505], [7.849, 0.942, 14.992], [7.474, 0.649, 10.0], [4.54, 3.594, 9.814], [4.295, 1.884, 7.121], [8.886, 2.944, 11.118], [2.595, 9.152, 6.075], [4.532, 5.652, 7.435], [8.241, 4.316, 5.127], [0.747, 9.041, 7.994], [3.041, 4.259, 9.717], [0.91, 7.079, 11.664], [8.954, 10.387, 10.073], [0.855, 3.318, 14.172], [8.18, 1.117, 6.089], [0.695, 7.567, 5.716], [9.844, 1.242, 8.098], [0.072, 10.287, 5.895], [0.232, 5.026, 5.246], [1.229, 0.074, 9.844], [2.716, 5.594, 5.66], [6.854, 4.629, 5.941], [5.634, 1.477, 6.308], [7.288, 1.22, 8.499], [7.373, 10.001, 18.432], [9.772, 1.103, 6.447], [9.727, 3.216, 14.146], [5.046, 8.304, 6.888], [3.22, 8.6, 8.618], [7.31, 6.619, 11.041], [8.676, 6.038, 10.431], [6.85, 6.189, 6.451], [1.747, 9.08, 9.263], [0.929, 5.877, 7.675], [10.278, 2.436, 5.648], [1.876, 2.429, 13.186], [7.044, 1.832, 7.003], [6.899, 1.502, 16.163], [3.768, 3.497, 21.763], [0.811, 1.784, 18.299], [2.519, 6.989, 23.349], [6.622, 5.244, 23.773], [4.743, 6.745, 18.029], [3.595, 7.223, 19.711], [1.372, 5.24, 23.776], [2.519, 3.492, 23.349], [4.368, 0.309, 17.608], [9.017, 3.491, 21.763], [4.656, 1.648, 20.048], [7.683, 1.928, 19.543], [10.431, 8.74, 22.245], [7.769, 3.492, 23.35], [5.731, 8.825, 15.784], [1.256, 5.022, 18.243], [1.375, 8.74, 23.77], [5.181, 8.744, 22.245], [6.296, 10.493, 21.96], [5.551, 5.364, 16.226], [6.311, 5.306, 18.363], [2.206, 8.583, 20.229], [1.374, 1.742, 23.772], [9.016, 6.995, 21.763], [5.265, 3.496, 18.228], [0.728, 8.901, 16.574], [3.884, 9.201, 16.265], [3.815, 5.245, 23.721], [9.139, 6.806, 19.662], [1.045, 6.988, 21.96], [10.299, 3.572, 18.091], [10.058, 10.628, 18.102], [10.151, 1.834, 20.116], [3.71, 10.281, 19.584], [7.933, 6.874, 17.961], [1.047, 3.492, 21.959], [3.766, 10.491, 21.762], [9.798, 8.795, 20.007], [10.432, 5.24, 22.246], [10.267, 5.141, 20.1], [5.087, 5.288, 20.125], [8.829, 3.597, 19.575], [10.962, 5.54, 16.396], [9.066, 1.745, 23.721], [2.518, 10.49, 23.346], [8.986, 5.497, 16.388], [1.444, 1.552, 16.465], [8.67, 10.07, 15.396], [10.432, 1.742, 22.245], [6.624, 1.742, 23.775], [7.768, 6.993, 23.348], [3.9, 3.635, 19.692], [3.816, 8.742, 23.72], [8.776, 10.688, 19.637], [3.816, 1.744, 23.714], [4.941, 8.737, 20.148], [9.063, 5.243, 23.718], [5.181, 5.243, 22.246], [8.947, 4.456, 14.776], [9.067, 8.742, 23.721], [9.016, 10.494, 21.764], [0.967, 8.992, 18.586], [6.295, 3.492, 21.961], [3.766, 6.992, 21.763], [6.624, 8.745, 23.772], [2.301, 3.106, 18.663], [1.043, 10.491, 21.959], [2.607, 5.441, 19.668], [5.184, 1.742, 22.244], [7.77, 10.492, 23.35], [6.295, 6.994, 21.958], [7.646, 8.67, 16.639], [3.61, 2.783, 16.089], [7.057, 0.814, 13.615], [7.903, 4.226, 17.694], [0.957, 7.306, 15.303], [9.868, 6.779, 11.274], [1.882, 0.343, 19.159], [5.456, 1.264, 12.279], [1.193, 0.905, 13.221], [6.192, 8.546, 12.474], [2.971, 5.023, 17.006], [6.193, 1.418, 18.089], [0.424, 10.702, 15.332], [3.046, 8.642, 18.054], [10.871, 6.963, 18.544], [9.083, 7.258, 15.555], [2.382, 9.677, 12.775], [9.292, 1.845, 14.933], [4.664, 2.712, 11.113]]}, "run_times": ["melt and quench of 2 cells with the learned potential PET-MAD, 64 runs (163 atoms): 2,283 to 5,986 s each on 4 vCPUs (AMD EPYC, Intel Xeon).", "r²SCAN relaxation in VASP, 127 runs (163 atoms): 1,312 to 5,011 s each on 16 vCPUs (AMD EPYC, Intel Xeon).", "HSE06 single point in VASP, 4 runs (163 atoms): 970 to 1,998 s each on 16 vCPUs (AMD EPYC)."]}